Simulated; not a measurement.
{"title": "The binding of F–O pairs in Rh", "host": {"structure": "face-centred cubic", "space_group": "Fm-3m (225)", "sites_in_the_supercell": 108, "its_shortest_side_Å": 11.4}, "method": "Plane-wave PAW DFT in VASP 6.6.1, at 0 K and with no zero-point energy, in one periodic supercell of the ideal crystal. The learned potential PET-MAD proposed starts, and r²SCAN relaxed them. PBEsol and RPBE are single points on those structures, scaled to each one's own volume, and might themselves prefer others. All three share r²SCAN's corrections for a denser k-mesh and for elastic images. Relaxations were at a fixed lattice, at 420 eV on a 2×2×2 shifted mesh. The pairs' began shaken, and any symmetry that they nearly ended with was then made exact. The guests' values are from final single points at 500 eV, on a 4×4×4 shifted mesh, with Gaussian smearing of 0.2 eV extrapolated to none. The denser mesh is 6×6×6 shifted, with r²SCAN's density held, so VASP warns of its stress and forces, which aren't used. The potential relaxed 56 placings of the pair, and r²SCAN 3 of those: the nearest few, and the potential's lowest. So a lower form, or a bound one further apart, can have been missed. Sites are compared without the correction for images, with a replaced atom going to the bulk. No run with a guest had spin.", "definitions": "A binding energy is the total energy of the two lone guests' cells, less that of the pair's cell and the perfect one, so it's positive where they attract. It's corrected for each cell's elastic energy with its periodic images, by point dipoles in an anisotropic continuum, from r²SCAN's stresses and stiffness in all three methods. Each guest is on the site that r²SCAN found lowest for it alone, of those listed as tried, and may shift in a pair. Only the lowest place of each sort is given, and another, such as a second kind of void, can lie within 0.03 eV. The host lacks only the atoms that the guests replace. No further vacancy, antisite or third guest takes part, and nothing precipitates, though any of those may lie far lower. Spins are collinear, with no spin–orbit coupling. A relaxation volume is that by which the free crystal would swell, and a moment is that in the atom's own sphere. A guest's neighbours are the host's atoms up to 0.35 Å beyond its nearest. A lone guest's offset of under 0.1 Å from its site may only be left from a shaken start.", "lab_check": "Pairs of a substitutional and an interstitial guest missed our mark against measurements. For O with Ti, V and Ta in Nb, r²SCAN binds too weakly by 0.19, 0.14 and 0.24 eV (27, 25 and 80%), so its mean error is 37% of their mean binding, where the mark was 30%. The signs and the order are right. Those measurements (Lauf and Altstetter, Acta Metall. 27, 1979) rest on a model of trapping in alloys of a few per cent. No other host, and no interstitial but O, was checked.", "known_errors": "The cell's size is probably the largest error. Going from 108 to 256 atoms moved r²SCAN's binding energy of the closest pair by 0.004 eV (2%) for Al–Al in Cu and 0.005 (10%) for Cu–Cu in Al, but by 0.08 (48%) for Ti–O in Al, whose greatest fell by 0.06 (60%). So one of under about 0.1 eV may be the cell's, even where the methods agree. Relaxing at the coarser settings can leave 0.02 eV, which is 20% of a weak binding of 0.1 eV. In five cases, denser meshes moved r²SCAN's by up to 0.024 eV (at most 14% of a case's largest), and the other two methods', with the shared correction, by up to 0.04 (at most 42%). In two, a higher cutoff with harder datasets moved them by up to 0.008 eV (5%). Those tests moved a lone guest's relaxation volume by up to 1.3 Å³ (20%). A harder search with the same potential, from another seed, found no lower pair in 6 of 6 cases. All these tests were in Al or Cu, but for one of the self-consistent mesh in Mo. Halving the smearing moves a binding energy by 0.005 eV on average (5% of a weak one), and by up to 0.025. No second code has repeated these values.", "host's_volume_per_atom_Å³": {"r²SCAN": 13.77, "PBEsol": 13.5, "RPBE": 14.31}, "lone_guests_in_r²SCAN": {"F": {"site": "off-centre in a vacancy of Rh", "other_sites_tried_eV_above_it": {"between the sites": 1.48}, "neighbours_Å": "1 Rh at 2.31, 2 Rh at 2.35", "off_its_site_Å": 0.52, "Bader_charge": -0.68, "relaxation_volume_Å³": -1.0, "principal_elastic_dipoles_eV": [-3.1, -1.0, -0.9]}, "O": {"site": "between the sites", "other_sites_tried_eV_above_it": {"off-centre in a vacancy of Rh": 0.26}, "neighbours_Å": "4 Rh at 1.91", "Bader_charge": -0.85, "relaxation_volume_Å³": 11.9, "principal_elastic_dipoles_eV": [20.9, 20.9, 20.9]}}, "pairs": [{"distance_Å": 2.22, "binding_energy_eV": {"r²SCAN": 1.224, "PBEsol": 1.349, "RPBE": 1.179}, "of_which_the_corrections_eV": {"for_images": -0.018, "to_the_densest_mesh": 0.019}, "r²SCAN": {"shared_neighbours": 0, "change_in_relaxation_volume_Å³": -2.7, "host's_largest_move_Å": 0.15, "F": {"neighbours_Å": "3 Rh at 2.14", "off_its_site_Å": 0.9, "Bader_charge": -0.64}, "O": {"neighbours_Å": "3 Rh at 1.92", "Bader_charge": -0.76}}}, {"distance_Å": 2.81, "binding_energy_eV": {"r²SCAN": 0.355, "PBEsol": 0.341, "RPBE": 0.339}, "of_which_the_corrections_eV": {"for_images": -0.005, "to_the_densest_mesh": 0.009}, "r²SCAN": {"shared_neighbours": 0, "change_in_relaxation_volume_Å³": 0.1, "host's_largest_move_Å": 0.29, "F": {"neighbours_Å": "2 Rh at 2.26, 1 Rh at 2.46", "off_its_site_Å": 0.6, "Bader_charge": -0.69}, "O": {"neighbours_Å": "2 Rh at 1.91, 1 Rh at 1.92, 1 Rh at 1.94", "Bader_charge": -0.86}}}, {"distance_Å": 3.93, "binding_energy_eV": {"r²SCAN": 0.404, "PBEsol": 0.398, "RPBE": 0.324}, "of_which_the_corrections_eV": {"for_images": -0.012, "to_the_densest_mesh": 0.008}, "r²SCAN": {"shared_neighbours": 1, "change_in_relaxation_volume_Å³": -1.6, "host's_largest_move_Å": 0.6, "F": {"neighbours_Å": "1 Rh at 2.08", "off_its_site_Å": 0.24, "Bader_charge": -0.69}, "O": {"neighbours_Å": "1 Rh at 1.91, 1 Rh at 1.94, 2 Rh at 1.96", "Bader_charge": -0.86}}}], "greatest_binding_energy_of_these_eV": {"r²SCAN": 1.224, "PBEsol": 1.349, "RPBE": 1.179}, "the_methods'_agreement": {"the_closest_form": "attracts in r²SCAN, PBEsol and RPBE", "each_method's_lowest_form": "attracts in r²SCAN, PBEsol and RPBE", "methods_that_prefer_another_form_than_r²SCAN's_by_over_0.02_eV": "none"}, "pairing_constant": {"about": "The number of pairs over the product of the lone guests' numbers, all three counted per host atom, in a dilute solution at equilibrium. It's summed over the listed forms that bind, each by its number of orientations, and has no vibrational or magnetic entropy, so it's good only to an order of magnitude at best. It's less sure where a lone guest rattles on its site, as F does in Cu, whose 24 orientations could as well count as one. The guests may not move fast enough to reach it.", "log10_at_100_°C": {"r²SCAN": 16.2, "PBEsol": 17.9, "RPBE": 15.6}, "log10_at_400_°C": {"r²SCAN": 8.9, "PBEsol": 9.8, "RPBE": 8.5}}, "atoms_near_r²SCAN's_lowest_pair_Å": "F 0.00 0.00 0.00; O 1.28 -1.28 -1.28; Rh 2.49 -2.49 -0.40; Rh 2.49 -0.40 -2.49; Rh 0.40 -2.49 -2.49; Rh -1.45 1.45 -0.59; Rh -1.45 -0.59 1.45; Rh 0.59 1.45 1.45; Rh 2.46 1.42 -0.51; Rh -1.42 -2.46 -0.51; Rh 2.46 -0.51 1.42; Rh 0.51 -2.46 1.42; Rh -1.42 -0.51 -2.46; Rh 0.51 1.42 -2.46; Rh 4.33 -0.50 -0.50; Rh 0.50 -4.33 -0.50; Rh 0.50 -0.50 -4.33; Rh -3.28 -0.53 -0.53; Rh 0.53 3.28 -0.53; Rh 0.53 -0.53 3.28", "doubts": ["Some of these results are doubtful; see the notes after them."], "notes_on_the_results": {"doubts": ["Alone, F is in effect an interstitial bound to a vacancy, so part of a binding may be to the vacancy.", "r²SCAN's binding energy is still +0.40 eV in the farthest form, so further shells, and the guests' periodic images, may matter too."]}, "run_times": ["a reference's energy against its size, by r²SCAN in VASP (1 atoms): 79 s on 32 vCPUs (AMD EPYC).", "a reference's energy against its size, by PBEsol in VASP (1 atoms): 105 s on 32 vCPUs (AMD EPYC).", "a reference's energy against its size, by RPBE in VASP (1 atoms): 43 s on 32 vCPUs (AMD EPYC).", "a relaxation by r²SCAN at the quick settings, in VASP, 14 runs (108 to 109 atoms): 1,579 to 6,107 s each on 32 vCPUs (AMD EPYC, Intel Xeon).", "the strained host, for its stiffness, by r²SCAN in VASP, 6 runs (1 atoms): 308 to 544 s each on 32 vCPUs (AMD EPYC, Intel Xeon).", "tests of the perfect cell for a distortion and a moment, by r²SCAN in VASP (108 atoms): 8,045 s on 32 vCPUs (AMD EPYC).", "a single point by r²SCAN at the final settings, and on a denser mesh with its density held, in VASP, 10 runs (108 to 109 atoms): 2,944 to 30,598 s each on 32 vCPUs (AMD EPYC, Intel Xeon).", "a search with the learned potential PET-MAD, 9 runs: 23 to 295 s each on 8 vCPUs (AMD EPYC, Intel Xeon).", "a single point by PBEsol at the final settings, in VASP, 6 runs (108 to 109 atoms): 488 to 5,598 s each on 32 vCPUs (AMD EPYC, Intel Xeon).", "a single point by RPBE at the final settings, in VASP, 6 runs (108 to 109 atoms): 757 to 5,868 s each on 32 vCPUs (AMD EPYC, Intel Xeon)."]}